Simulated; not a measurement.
{"formula": "YRuGe2", "space_group": "Immm", "property": "orbital make-up of the electronic states", "method": {"name": "r²SCAN, with Löwdin's projections of the states", "program": "our DFT code", "known_error": "In our tests on 61 crystals, our DFT code and VASP agreed within 0.05 eV on a centre and 1 point on a share nine times in ten, but another choice of orbitals often changes a share by 10 to 60% of itself, and typically moves a centre by 0.1 eV, or by 0.3 for an early metal's d and 0.7 for a metal's p."}, "notes": ["Our DFT code projects the states on free atoms' orbitals, made orthogonal by Löwdin's method, and our own script averages over energy, so counts and shares are approximate.", "A shell's centre is the mean energy of the middle 80% of its filled states, over all its element's atoms, and its marks are the means around their 10% and 90% points. Its count includes its share of the bonds, so a formally empty shell has one too.", "Energies are from the Fermi level, and states are counted down to −12 eV, or −17 for Y 4d, Ge 4s and Ge 4p. A shell may have gaps between its marks, so its centre is a mean and needn't be a level. Weight in a distant band can pull a mark far out, and the centre too.", "Densities of states are of both spins, and are converged to about 5%, except beside narrow peaks and in dips. Those at the Fermi level are averaged over about 0.1 eV, so beside a steep edge they take in its tail.", "The rest of the states lies in shells that aren't named, such as most elements' outer s, or in no orbital, as between the atoms. Most metals' empty p shells aren't projected on, so their neighbours' counts and shares take in part of that weight.", "The d shell of Y is wide enough to take in part of the neighbours' states, so its weight in the filled states and at the Fermi level can be too high."], "values": {"filled_shells": {"Y 4d": {"electrons_per_atom": 2.0, "centre_eV": -2.48, "lower_mark_eV": -8.1, "upper_mark_eV": -0.3}, "Ru 4d": {"electrons_per_atom": 7.5, "centre_eV": -2.2, "lower_mark_eV": -4.5, "upper_mark_eV": -0.7}, "Ge 4s": {"electrons_per_atom": 1.4, "centre_eV": -8.68, "lower_mark_eV": -10.5, "upper_mark_eV": -4.5}, "Ge 4p": {"electrons_per_atom": 2.7, "centre_eV": -2.97, "lower_mark_eV": -6.2, "upper_mark_eV": -0.7}}, "states_at_the_fermi_level_per_eV_per_atom": 0.57, "mean_states_per_eV_per_atom_in_ranges_from_the_fermi_level": {"−1.5 to 0 eV": 0.83, "−0.3 to 0 eV": 0.63, "0 to 0.3 eV": 0.4, "0 to 1.5 eV": 0.36}, "shares_at_the_fermi_level_percent": {"Ru 4d": 39, "Ge 4p": 29, "Y 4d": 23, "Ge 4s": 3, "the rest": 5}, "states_at_the_fermi_level_per_eV_per_atom_of_its_element": {"Y 4d": 0.53, "Ru 4d": 0.9, "Ge 4s": 0.036, "Ge 4p": 0.33}}, "structure": {"cell": {"a": 4.214, "b": 9.005, "c": 15.943}, "sites": [["Y", "4g", 0, 0.2434, 0], ["Y", "4i", 0, 0, 0.2088], ["Ru", "8l", 0, 0.249, 0.3567], ["Ge", "4i", 0, 0, 0.4194], ["Ge", "4j", 0.5, 0, 0.0781], ["Ge", "8l", 0, 0.3416, 0.2003]], "relaxed_in": "r²SCAN", "starting_structure": "a calculated one from the Alexandria database"}, "ground_state": {"method": "r²SCAN", "program": "our DFT code", "energy_above_hull_meV_per_atom": 58, "magnetic_order": "none"}, "notes_on_the_results": {"notes": ["Within 1.5 eV of the Fermi level the density of states, per eV and atom and averaged over about 0.1 eV, is highest (1.27) at the lower end of that range. Within 1.5 eV of the Fermi level it is lowest (0.29) at +0.85 eV."]}, "run_times": {"this_property": ["Our DFT code, r²SCAN single point with density of states (16 atoms, 9×9×9 k-mesh, 16×16×16 k-mesh for the density of states): 4.0 min on 16 vCPUs (Intel Xeon)."]}}